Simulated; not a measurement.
{"formula": "Co2Pd", "space_group": "Pnma", "property": "Bader charges", "method": {"name": "r²SCAN, with Bader's analysis of the density", "program": "our DFT code", "known_error": "In our tests on over 100 crystals, our DFT code's and VASP's mean charges of an element differed by 0.01 e in the median, and by about 0.3 e at most, in perchlorates, where our DFT code's match a calculation with all the electrons."}, "notes": ["A Bader charge is not an oxidation state: in a salt it's usually smaller, and in an alloy it also counts how the atoms share the space.", "Our own script averages the atoms' charges, and gives any maximum of the density on a bond between two like atoms of a non-metal or metalloid to those atoms.", "Electrons between the atoms, as in an electride, count as an atom's unless the density has a maximum there.", "The remaining notes are on the crystal's structure and ground state.", "r²SCAN puts the magnetic metals Cr, Fe and Co too low in energy beside many of their compounds, so one that has been made can seem unstable, most of all where that element is among its competing phases.", "r²SCAN can give a metal moments that are too large, or that the real one lacks, and can choose the wrong order."], "structure": {"cell": {"a": 4.551, "b": 4.181, "c": 7.753}, "sites": [["Co", "4c", 0.1494, 0.25, 0.0013], ["Co", "4c", 0.1874, 0.25, 0.3248], ["Pd", "4c", 0.1457, 0.25, 0.6562]], "relaxed_in": "r²SCAN", "starting_structure": "a calculated one from the Alexandria database"}, "values": {"mean_charges_e": {"Co": 0.24, "Pd": -0.48}, "mean_basin_volumes_Å3": {"Co": 10.9, "Pd": 15.2}}, "ground_state": {"method": "r²SCAN", "program": "our DFT code", "energy_above_hull_meV_per_atom": 68, "magnetic_order": "ferromagnetic"}, "run_times": {"this_property": ["Our DFT code, r²SCAN single point with Bader charges (12 atoms, 630 k-points, spin-polarised): 91 s on 16 vCPUs (Intel Xeon)."]}}